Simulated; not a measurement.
{"formula": "CrMn3Rh12", "space_group": "P4/mmm", "property": "magnetocrystalline anisotropy and orbital moments", "method": {"name": "r²SCAN with spin–orbit coupling, in the projected form, by second variation, summed by tetrahedra", "program": "dft", "known_error": "On 20 ferromagnetic metals in our tests, given their measured structures and orders, it had the measured easy direction for 16 and the anisotropy constant within a factor of two for 10, but another order can reverse its sign. r²SCAN has no unique form for spins that can tilt. On 60 random magnets with small cells, in the DFT code but with smearing, older PAW data and coarser k-meshes, the spin–orbit part in its multicollinear form, which we trust less, differed from the projected form's by a median of 21%, and had the other sign for 6. In the projected form, second variation came within 10% of self-consistent runs for 56 of the 58 of those that had both."}, "notes": ["The anisotropy is for 0 K, and includes the dipolar energy. We haven't tested the orbital moments against measurements.", "The remaining notes are on the crystal's structure and ground state.", "r²SCAN puts the magnetic metals Cr, Fe and Co too low in energy beside many of their compounds, so one that has been made can seem unstable, most of all where that element is among its competing phases.", "r²SCAN can give a metal moments that are too large, or that the real one lacks, and can choose the wrong order."], "caution": "The crystal's structure or ground state is in some doubt; see the notes after the results.", "structure": {"cell": {"a": 3.786, "c": 15.263}, "sites": [["Cr", "1a", 0, 0, 0], ["Mn", "1b", 0, 0, 0.5], ["Mn", "2g", 0, 0, 0.2502], ["Rh", "1c", 0.5, 0.5, 0], ["Rh", "1d", 0.5, 0.5, 0.5], ["Rh", "2h", 0.5, 0.5, 0.2489], ["Rh", "4i", 0, 0.5, 0.1218], ["Rh", "4i", 0, 0.5, 0.3747]], "relaxed_in": "r²SCAN", "starting_structure": "a calculated one from the Alexandria database"}, "values": {"anisotropy_constant_MJ_per_m3": 0.62, "anisotropy_energy_meV_per_magnetic_atom": 0.21, "easy_axis": "c", "direction_is_clear_of_the_k_point_error": true, "spin_magnetisation_T": 0.13, "orbital_moments_μB": {"spins along c": {"Cr": 0.02, "Mn1": 0.021, "Mn2": 0.018, "Rh1": 0.022, "Rh2": -0.009, "Rh3": -0.006, "Rh4": 0.018}, "spins along a": {"Cr": 0.008, "Mn1": 0.023, "Mn2": 0.021, "Rh1": 0.012, "Rh2": 0.003, "Rh3": 0.002, "Rh4": 0.015}}}, "ground_state": {"method": "r²SCAN", "program": "dft", "energy_above_hull_meV_per_atom": 8, "magnetic_order": "ferrimagnetic", "kind_of_order_is_decided_in_this_method": false}, "notes_on_the_results": {"notes": ["In the calculated order, spins are parallel out to 3.79 Å, and opposed in all of the Mn1–Mn2 pairs at 3.81 Å and in all of the Cr–Mn2 pairs at 3.82 Å. An element's sites are numbered as they come in the structure. The real crystal's pattern can be another.", "Spin–orbit coupling is added to the collinear state by second variation. In r²SCAN the spin moments within atomic spheres are Cr −2.40, Mn1 −3.71, Mn2 3.77, Rh1 0.06, Rh2 −0.16, Rh3 0.18, Rh4 0.20 μB. The magnetic atoms are taken to be those of Cr, Mn1 and Mn2.", "The easy axis is c. Spins at right angles to it, along a, cost 0.211 meV per magnetic atom more, so K = 0.62 MJ/m³, to within about 0.10 from the k-points and how they are summed.", "In meV per magnetic atom, the energy along a less that along c is made of +0.235 from spin–orbit coupling in second variation with smearing, +0.069 from removing the smearing and −0.093 from the dipolar fields between the atoms (without a sample's shape). Half the change in each element's spin–orbit energy is Cr −0.048, Mn −0.020, Rh +0.307. That splits what two elements cause together equally between them, and would add up to the first part if second order were exact.", "Orbital moments are means over a site's atoms, projected on orthogonalised (Löwdin) atomic orbitals, in second variation, and positive where parallel to the atom's spin.", "The anisotropy field 2|K|/M would be 12.3 T and the hardness 6.98, but no field, magnetic hardness or energy product is given as a value where μ₀M is under 0.2 T.", "The dipolar part is summed over the spin density of the run without spin–orbit coupling. It leaves out each atom's field on itself, taking an atom to be all the points that lie nearest to it.", "In its projected form, r²SCAN sees the spin density only along the direction that is being tested, so a tilt of the spins away from that direction has no exchange field.", "The finest k-mesh has 5,400 points. The directions' energies are summed on it by tetrahedra, which have no smearing but converge more slowly with the k-mesh. The density, the spin and orbital moments and the elements' shares have a Gaussian smearing of 0.1 eV. The PAW data and the cutoff, of 528 eV, are the defaults of the DFT code.", "The remaining notes are on the crystal's structure and ground state.", "The magnetic order is undecided, since the lowest states are too close to rank with confidence."]}, "run_times": {"this_property": ["r²SCAN single point (16 atoms, 200 k-points, spin-polarised): 36 s on 8 vCPUs (Intel Xeon).", "NumPy and SciPy, dipolar sum over the spin density: 8 s on 8 vCPUs (Intel Xeon).", "r²SCAN single point with force-theorem magnetic anisotropy, continued from the converged state, 2 runs (16 atoms, 200 k-points, spin-polarised): 5.7 min (1,600-point k-mesh for the non-self-consistent bands) and 12 min (5,400-point k-mesh for the non-self-consistent bands) on 8 vCPUs (Intel Xeon).", "Together these used 2.5 vCPU-hours."]}}